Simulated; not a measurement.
{"formula": "Y2V2O7", "space_group": "Fd-3m", "property": "pair of antisites", "of": {"defect": "V and Y on each other's sites", "charge": 0}, "method": {"name": "r²SCAN+U (U = 1 eV on V) supercell, relaxed in a fixed cell", "program": "dft", "known_error": "It wasn't checked against measurement; in seven tests a larger cell changed it by up to 0.34 eV, and may change it by more where the two atoms aren't neighbours or leave their sites."}, "notes": ["Two nearby atoms of unlike elements, from among V and Y, were exchanged in a ferromagnetic supercell of 88 atoms that repeats every 10.0 Å, and all atoms were relaxed in the fixed cell.", "Only the neutral defect was calculated, though in a crystal with a gap a charged one may cost less.", "The remaining notes are on the crystal's structure and ground state.", "r²SCAN+U can choose the wrong magnetic order, or give one to a crystal that really has none.", "A U can give moments to a compound with one d electron that really has none, as it does the metal SrVO₃, and VO₂, whose ions really pair."], "caution": "Some of these results are doubtful; see the notes after them.", "values": {"energy_to_exchange_two_nearby_atoms_eV": 2.2}, "structure": {"origin_choice": 2, "cell": {"a": 10.002}, "sites": [["Y", "16c", 0, 0, 0], ["V", "16d", 0.5, 0.5, 0.5], ["O", "8a", 0.125, 0.125, 0.125], ["O", "48f", 0.4201, 0.125, 0.125]], "relaxed_in": "r²SCAN+U (U = 1 eV on V)", "starting_structure": "a calculated one from the Materials Project"}, "ground_state": {"method": "r²SCAN+U", "program": "dft", "energy_above_hull_meV_per_atom": 40, "magnetic_order": "ferromagnetic"}, "notes_on_the_results": {"notes": ["The pair is V–Y (3.54 Å), whose exchange takes 2.20 eV.", "The mean distance to the atoms that were nearest to each site goes from 1.94 to 2.25 Å with Y on V's site (6 O, which end at 2.16 to 2.34 Å) and from 2.17 to 2.04 Å with V on Y's site (2 O). The distances that shorten by 0.4 Å or more, to under 3.6 Å, are 2 O–V from 2.45 to 2.01 Å, 1 O–Y from 3.74 to 2.57 Å, 1 V–V from 3.54 to 3.12 Å, 2 O–Y from 3.74 to 2.93 Å, 1 O–Y from 4.03 to 3.49 Å, 1 O–Y from 4.03 to 3.60 Å and 4 more, which may include new bonds. Besides, 2 O move by 0.6 to 0.8 Å.", "The exchanged atoms' moments: V +1.5 μB, against +0.8 on its own site. Each is counted in a sphere whose size follows the atom's shortest bond, so part of a change can come from that. The crystal's gap in r²SCAN+U is 0.48 eV, and the swap leaves 1.0 electrons in it, about 0.2 eV above the valence band.", "With a U, electrons can settle in several states. Those beside the swap weren't fully searched, and no start moved an electron between atoms, so a lower state may have been missed.", "The swap is set against the supercell relaxed without it, which lies 0.07 eV under the undistorted crystal. A learned potential (PET-OMat) gave DFT its first guess. It also pushed the atoms around this pair to look for other minima, and the lowest that it reached in that way led DFT to the form that counts. Also relaxed: the same pair from its first guess, 0.54 eV higher.", "The remaining notes are on the crystal's structure and ground state.", "Learned potentials relaxed some other structures of this formula and put them higher, and DFT didn't calculate them, so one may still be lower."]}, "run_times": {"this_property": ["The learned potential PET-OMat, relaxations of a supercell with an antisite pair (88 atoms, 1 defect position): 44 s on 16 vCPUs (Intel Xeon).", "r²SCAN+U relaxation in a fixed cell, 3 runs (88 atoms, 3×3×3 k-mesh, spin-polarised): from 18 min (18 steps) to 33 min (29 steps) on 16 vCPUs (AMD EPYC), summing to 77 min.", "r²SCAN+U single point, 4 runs (88 atoms, spin-polarised): from 3.0 min (3×3×3 k-mesh) to 9.0 min (54 k-points) on 16 vCPUs (AMD EPYC), summing to 21 min.", "r²SCAN+U single point, 2 runs (22 atoms, spin-polarised): 20 s (108 k-points) and 27 s (6×6×6 k-mesh) on 4 vCPUs (AMD EPYC).", "Together these used 27 vCPU-hours.", "Its runs, timed or not, include those on the perfect crystal."]}}